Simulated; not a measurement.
{"formula": "In2S3", "space_group": "Fddd", "property": "infrared spectrum", "method": {"name": "r²SCAN, from the harmonic vibrations at Γ and the Born charges", "program": "dft", "known_error": "In our tests of r²SCAN on 200 measured infrared and Raman lines of 41 crystals, half of the frequencies were within 1.6% and nine in ten within 7%, soft ones worst, but no intensity was compared with a measurement."}, "notes": ["By symmetry, the optical modes are 6Ag + 7B1g + 9B2g + 8B3g, seen in Raman spectra alone; 6B1u + 8B2u + 7B3u, seen in infrared spectra alone; and 6Au, seen in neither.", "Only a few kinds of bond are examined in naming a mode's motion, so it may also stretch others.", "The lines are at their harmonic, transverse frequencies. Stability away from Γ wasn't calculated. Intensities are areas, averaged over directions and for a mole of the formula as it's written. A relative one has the largest as 100, and is null where symmetry forbids the line. Brackets give the direction of the field that is absorbed. Only the main shares of the kinetic energy are given.", "The remaining notes are on the crystal's structure and ground state.", "The gap in r²SCAN is typically 20 to 30% too narrow, by our tests."], "caution": "Some of these results are doubtful; see the notes after them.", "structure": {"origin_choice": 2, "cell": {"a": 7.536, "b": 10.772, "c": 22.737}, "sites": [["In", "16g", 0.125, 0.125, 0.0464], ["In", "16g", 0.125, 0.125, 0.3747], ["S", "16e", 0.3744, 0.125, 0.125], ["S", "32h", 0.1191, 0.3634, 0.2052]], "relaxed_in": "r²SCAN", "starting_structure": "a calculated one from the Open Quantum Materials Database"}, "values": {"infrared_active_lines": 21, "strongest_line_cm-1": 134, "its_intensity_km_per_mol": 424, "total_intensity_km_per_mol": 2557, "highest_polar_longitudinal_frequency_cm-1": 309, "lines": [{"frequency_cm-1": 44, "symmetry": "B3g", "relative_intensity": null, "raman_active": true, "kinetic_energy": "In 83%, S 17%"}, {"frequency_cm-1": 46, "symmetry": "B2g", "relative_intensity": null, "raman_active": true, "kinetic_energy": "In 88%"}, {"frequency_cm-1": 57, "symmetry": "B3g", "relative_intensity": null, "raman_active": true, "kinetic_energy": "In 84%, S 16%"}, {"frequency_cm-1": 62, "symmetry": "B3u (∥ a)", "relative_intensity": 8, "raman_active": false, "kinetic_energy": "In 87%"}, {"frequency_cm-1": 67, "symmetry": "B2g", "relative_intensity": null, "raman_active": true, "kinetic_energy": "In 88%"}, {"frequency_cm-1": 67, "symmetry": "B1g", "relative_intensity": null, "raman_active": true, "kinetic_energy": "In 86%"}, {"frequency_cm-1": 70, "symmetry": "B2u (∥ b)", "relative_intensity": 9, "raman_active": false, "kinetic_energy": "In 92%"}, {"frequency_cm-1": 73, "symmetry": "B2u (∥ b)", "relative_intensity": 11, "raman_active": false, "kinetic_energy": "In 82%, S 18%"}, {"frequency_cm-1": 85, "symmetry": "B2g", "relative_intensity": null, "raman_active": true, "kinetic_energy": "In 81%, S 19%"}, {"frequency_cm-1": 86, "symmetry": "Ag", "relative_intensity": null, "raman_active": true, "kinetic_energy": "In 91%"}, {"frequency_cm-1": 87, "symmetry": "Au", "relative_intensity": null, "raman_active": false, "kinetic_energy": "In 92%"}, {"frequency_cm-1": 92, "symmetry": "B3u (∥ a)", "relative_intensity": 1, "raman_active": false, "kinetic_energy": "In 75%, S 25%"}, {"frequency_cm-1": 94, "symmetry": "B1g", "relative_intensity": null, "raman_active": true, "kinetic_energy": "In 75%, S 25%"}, {"frequency_cm-1": 101, "symmetry": "B2u (∥ b)", "relative_intensity": 12, "raman_active": false, "kinetic_energy": "In 50%, S 50%"}, {"frequency_cm-1": 109, "symmetry": "B3g", "relative_intensity": null, "raman_active": true, "kinetic_energy": "In 80%, S 20%"}, {"frequency_cm-1": 113, "symmetry": "Ag", "relative_intensity": null, "raman_active": true, "kinetic_energy": "In 85%"}, {"frequency_cm-1": 117, "symmetry": "B1u (∥ c)", "relative_intensity": 38, "raman_active": false, "kinetic_energy": "In 83%, S 17%"}, {"frequency_cm-1": 126, "symmetry": "B3g", "relative_intensity": null, "raman_active": true, "kinetic_energy": "In 88%"}, {"frequency_cm-1": 132, "symmetry": "Au", "relative_intensity": null, "raman_active": false, "kinetic_energy": "In 86%"}, {"frequency_cm-1": 133, "symmetry": "B3u (∥ a)", "relative_intensity": 20, "raman_active": false, "kinetic_energy": "In 59%, S 41%"}, {"frequency_cm-1": 134, "symmetry": "B3u (∥ a)", "relative_intensity": 100, "raman_active": false, "kinetic_energy": "S 54%, In 46%", "motion": "stretches In–S"}, {"frequency_cm-1": 136, "symmetry": "B2g", "relative_intensity": null, "raman_active": true, "kinetic_energy": "In 64%, S 36%"}, {"frequency_cm-1": 153, "symmetry": "B1u (∥ c)", "relative_intensity": 97, "raman_active": false, "kinetic_energy": "S 84%, In 16%", "motion": "stretches In–S"}, {"frequency_cm-1": 167, "symmetry": "B2u (∥ b)", "relative_intensity": 74, "raman_active": false, "kinetic_energy": "S 62%, In 38%", "motion": "stretches In–S"}, {"frequency_cm-1": 176, "symmetry": "B1g", "relative_intensity": null, "raman_active": true, "kinetic_energy": "S 94%", "motion": "stretches In–S"}, {"frequency_cm-1": 183, "symmetry": "B2g", "relative_intensity": null, "raman_active": true, "kinetic_energy": "S 86%", "motion": "stretches In–S"}, {"frequency_cm-1": 201, "symmetry": "B3g", "relative_intensity": null, "raman_active": true, "kinetic_energy": "S 96%", "motion": "stretches In–S"}, {"frequency_cm-1": 210, "symmetry": "B2u (∥ b)", "relative_intensity": 0, "raman_active": false, "kinetic_energy": "S 90%"}, {"frequency_cm-1": 211, "symmetry": "B1u (∥ c)", "relative_intensity": 67, "raman_active": false, "kinetic_energy": "S 79%, In 21%", "motion": "stretches In–S"}, {"frequency_cm-1": 212, "symmetry": "Ag", "relative_intensity": null, "raman_active": true, "kinetic_energy": "S 90%"}, {"frequency_cm-1": 214, "symmetry": "B1u (∥ c)", "relative_intensity": 0, "raman_active": false, "kinetic_energy": "S 95%"}, {"frequency_cm-1": 218, "symmetry": "B3u (∥ a)", "relative_intensity": 50, "raman_active": false, "kinetic_energy": "S 82%, In 18%", "motion": "stretches In–S"}, {"frequency_cm-1": 218, "symmetry": "B1g", "relative_intensity": null, "raman_active": true, "kinetic_energy": "S 93%", "motion": "stretches In–S"}, {"frequency_cm-1": 218, "symmetry": "Au", "relative_intensity": null, "raman_active": false, "kinetic_energy": "S 99%"}, {"frequency_cm-1": 219, "symmetry": "B2g", "relative_intensity": null, "raman_active": true, "kinetic_energy": "S 89%", "motion": "stretches In–S"}, {"frequency_cm-1": 226, "symmetry": "B3g", "relative_intensity": null, "raman_active": true, "kinetic_energy": "S 80%, In 20%", "motion": "stretches In–S"}, {"frequency_cm-1": 233, "symmetry": "B2g", "relative_intensity": null, "raman_active": true, "kinetic_energy": "S 61%, In 39%", "motion": "stretches In–S"}, {"frequency_cm-1": 234, "symmetry": "B2u (∥ b)", "relative_intensity": 92, "raman_active": false, "kinetic_energy": "S 61%, In 39%", "motion": "stretches In–S"}, {"frequency_cm-1": 242, "symmetry": "B1g", "relative_intensity": null, "raman_active": true, "kinetic_energy": "S 98%"}, {"frequency_cm-1": 253, "symmetry": "B3u (∥ a)", "relative_intensity": 13, "raman_active": false, "kinetic_energy": "S 78%, In 22%", "motion": "stretches In–S"}, {"frequency_cm-1": 255, "symmetry": "B2u (∥ b)", "relative_intensity": 0, "raman_active": false, "kinetic_energy": "S 90%", "motion": "stretches In–S"}, {"frequency_cm-1": 257, "symmetry": "B3g", "relative_intensity": null, "raman_active": true, "kinetic_energy": "S 78%, In 22%", "motion": "stretches In–S"}, {"frequency_cm-1": 261, "symmetry": "Ag", "relative_intensity": null, "raman_active": true, "kinetic_energy": "S 91%"}, {"frequency_cm-1": 268, "symmetry": "Au", "relative_intensity": null, "raman_active": false, "kinetic_energy": "S 93%"}, {"frequency_cm-1": 270, "symmetry": "B1u (∥ c)", "relative_intensity": 4, "raman_active": false, "kinetic_energy": "S 95%"}, {"frequency_cm-1": 271, "symmetry": "B2g", "relative_intensity": null, "raman_active": true, "kinetic_energy": "S 94%", "motion": "stretches In–S"}, {"frequency_cm-1": 275, "symmetry": "B3u (∥ a)", "relative_intensity": 3, "raman_active": false, "kinetic_energy": "S 78%, In 22%", "motion": "stretches In–S"}, {"frequency_cm-1": 280, "symmetry": "B3g", "relative_intensity": null, "raman_active": true, "kinetic_energy": "S 81%, In 19%", "motion": "stretches In–S"}, {"frequency_cm-1": 286, "symmetry": "Au", "relative_intensity": null, "raman_active": false, "kinetic_energy": "S 87%", "motion": "stretches In–S"}, {"frequency_cm-1": 291, "symmetry": "B1g", "relative_intensity": null, "raman_active": true, "kinetic_energy": "S 83%, In 17%", "motion": "stretches In–S"}, {"frequency_cm-1": 292, "symmetry": "Ag", "relative_intensity": null, "raman_active": true, "kinetic_energy": "S 96%"}, {"frequency_cm-1": 296, "symmetry": "Au", "relative_intensity": null, "raman_active": false, "kinetic_energy": "S 100%", "motion": "stretches In–S"}, {"frequency_cm-1": 298, "symmetry": "B1u (∥ c)", "relative_intensity": 1, "raman_active": false, "kinetic_energy": "S 99%", "motion": "stretches In–S"}, {"frequency_cm-1": 298, "symmetry": "Ag", "relative_intensity": null, "raman_active": true, "kinetic_energy": "S 100%", "motion": "stretches In–S"}, {"frequency_cm-1": 305, "symmetry": "B1g", "relative_intensity": null, "raman_active": true, "kinetic_energy": "S 93%", "motion": "stretches In–S"}, {"frequency_cm-1": 307, "symmetry": "B2u (∥ b)", "relative_intensity": 0, "raman_active": false, "kinetic_energy": "S 91%", "motion": "stretches In–S"}, {"frequency_cm-1": 308, "symmetry": "B2g", "relative_intensity": null, "raman_active": true, "kinetic_energy": "S 91%", "motion": "stretches In–S"}]}, "ground_state": {"method": "r²SCAN", "program": "dft", "energy_above_hull_meV_per_atom": 34, "magnetic_order": "none"}, "notes_on_the_results": {"notes": ["The second strongest line, at 153 cm⁻¹, is 97% as strong as the strongest, so a small error could make them change places.", "The Born charges, as means over directions and each element's atoms, are 3.67 for In and −2.44 for S. A line's dipole needn't follow from the mean Born charges, since their principal values run from 2.59 to 5.16 for In and from −3.66 to −1.63 for S.", "The remaining notes are on the crystal's structure and ground state.", "The crystal lies 34 meV per atom above another structure of this formula, a measured one (COD 4000813) in space group I4_1/amd."]}, "run_times": {"this_property": ["r²SCAN DFPT Γ-point phonons, permittivity and Born charges with their ground state (20 atoms, 48 k-points, further k-points of its own for the field's response): 2.8 min on 16 vCPUs (Intel Xeon)."]}}